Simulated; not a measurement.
{"formula": "Cu3PSe3S", "space_group": "Cm", "property": "elastic stiffness", "method": {"name": "r²SCAN, from the stresses under strains of about 1% with the atoms relaxed, at 0 K", "program": "dft", "known_error": "In our tests of r²SCAN on semiconductors and insulators without moments, the bulk modulus was typically 6% from the measured one (167 crystals), and the shear modulus 4%, mostly too high (57)."}, "notes": ["The constants are the independent ones, in Voigt's notation, with x along a and y in the plane of a and b.", "The first three moduli are a polycrystal's, as Hill's means of Reuss's and Voigt's bounds, and they give the sound speeds and the Debye temperature. The hydrostatic bulk modulus is a single crystal's, in the limit of zero pressure. The minimum conductivity is Cahill's estimate of what vibrations alone would carry in the same solid fully disordered, at high temperature, and isn't the crystal's.", "An elastically stable crystal can still have unstable vibrations.", "The remaining notes are on the crystal's structure and ground state.", "r²SCAN puts Cu's and Ag's filled d levels too high, so such a compound's gap is typically 0.6 to 1.1 eV too narrow, and can close."], "values": {"bulk_modulus_GPa": 75.9, "shear_modulus_GPa": 31.6, "young_modulus_GPa": 83.3, "poisson_ratio": 0.32, "elastically_stable": true, "elastic_constants_GPa": {"C11": 121, "C12": 39.4, "C13": 64.3, "C22": 127, "C23": 63.9, "C33": 100, "C44": 43.8, "C55": 44.6, "C66": 21.6, "C15": -0.9, "C25": -0.1, "C35": -1.1, "C46": -0.8}, "density_g_per_cm3": 5.21, "hydrostatic_bulk_modulus_GPa": 75.9, "bulk_modulus_bounds_GPa": [75.9, 75.9], "shear_modulus_bounds_GPa": [29.2, 34.0], "universal_anisotropy_index": 0.83, "bulk_over_shear_modulus": 2.4, "young_moduli_along_x_y_z_GPa": [79.5, 86.3, 50.1], "linear_compressibilities_along_x_y_z_per_TPa": [4.61, 4.29, 4.27], "longitudinal_sound_speed_km_per_s": 4.76, "transverse_sound_speed_km_per_s": 2.46, "mean_sound_speed_km_per_s": 2.76, "debye_temperature_K": 305, "minimum_lattice_thermal_conductivity_W_per_m_K": 0.74}, "structure": {"cell": {"a": 7.631, "b": 7.695, "c": 6.525, "beta": 125.22}, "sites": [["Cu", "2a", 0, 0, 0], ["Cu", "4b", 0.0212, 0.2647, 0.5258], ["P", "2a", 0.5214, 0, 0.0083], ["Se", "2a", 0.1549, 0, 0.7592], ["Se", "4b", 0.1386, 0.2603, 0.2569], ["S", "2a", 0.6314, 0, 0.7751]], "relaxed_in": "r²SCAN", "starting_structure": "a calculated one from the Open Quantum Materials Database"}, "ground_state": {"method": "r²SCAN", "program": "dft", "energy_above_hull_meV_per_atom": 11, "magnetic_order": "none"}, "notes_on_the_results": {"notes": ["The remaining notes are on the crystal's structure and ground state.", "The crystal lies 11 meV per atom above another structure of this formula, one from our own calculations in space group Pmn2_1."]}, "run_times": {"this_property": ["r²SCAN relaxation in a fixed cell for the elastic constants, 9 runs (8 atoms, 360 k-points): from 32 s (4 steps) to 3.9 min (5 steps) on 16 vCPUs, summing to 14 min."]}}